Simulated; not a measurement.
{"formula": "Mg3AgIn12", "space_group": "P4/mmm", "property": "electric field gradients and quadrupole couplings", "method": {"name": "r²SCAN", "program": "dft", "known_error": "In our tests on 74 crystals, 83 quadrupole couplings of various elements lay typically 10% from the measured ones, and within 25% four times in five, though small ones can be far off."}, "notes": ["The gradients are for atoms at rest. Vzz is the tensor's principal value of largest size. A coupling is the size of eQVzz/h, for the isotope's tabulated quadrupole moment Q (Stone, IAEA, INDC(NDS)-0833, 2021). A site's number counts its element's sites in the structure's order.", "Spin–orbit coupling is left out, which can move the gradients at and beside In. In our tests it moved some heavy elements' by next to nothing, and Bi's in Bi₂Se₃ by over half."], "caution": "Some of these results are doubtful; see the notes after them.", "structure": {"cell": {"a": 4.584, "c": 18.314}, "sites": [["Mg", "1a", 0, 0, 0], ["Mg", "2g", 0, 0, 0.2517], ["Ag", "1b", 0, 0, 0.5], ["In", "1c", 0.5, 0.5, 0], ["In", "1d", 0.5, 0.5, 0.5], ["In", "2h", 0.5, 0.5, 0.2514], ["In", "4i", 0, 0.5, 0.126], ["In", "4i", 0, 0.5, 0.3786]], "relaxed_in": "r²SCAN", "starting_structure": "a calculated one from the Alexandria database"}, "values": {"sites": {"Mg1": {"Vzz_1e21_V_per_m2": -0.01}, "Mg2": {"Vzz_1e21_V_per_m2": -0.01}, "Ag": {"Vzz_1e21_V_per_m2": null}, "In1": {"Vzz_1e21_V_per_m2": 3.66, "asymmetry": 0.0, "Vzz_axis": "along c", "isotope": "115In", "quadrupole_coupling_size_MHz": 68.3, "highest_NQR_line_MHz": 11.4}, "In2": {"Vzz_1e21_V_per_m2": -2.21, "asymmetry": 0.0, "Vzz_axis": "along c", "isotope": "115In", "quadrupole_coupling_size_MHz": 41.3, "highest_NQR_line_MHz": 6.88}, "In3": {"Vzz_1e21_V_per_m2": 3.54, "asymmetry": 0.0, "Vzz_axis": "along c", "isotope": "115In", "quadrupole_coupling_size_MHz": 66.2, "highest_NQR_line_MHz": 11.0}, "In4": {"Vzz_1e21_V_per_m2": 3.01, "asymmetry": 0.02, "Vzz_axis": "at right angles to c", "isotope": "115In", "quadrupole_coupling_size_MHz": 56.2, "highest_NQR_line_MHz": 9.36}, "In5": {"Vzz_1e21_V_per_m2": 1.2, "asymmetry": 0.07, "Vzz_axis": "at right angles to c", "isotope": "115In", "quadrupole_coupling_size_MHz": 22.5, "highest_NQR_line_MHz": 3.74}}}, "ground_state": {"method": "r²SCAN", "program": "dft", "energy_above_hull_meV_per_atom": 33, "magnetic_order": "none"}, "notes_on_the_results": {"notes": ["In 10²¹ V/m², Vzz comes out as −0.04 (asymmetry 0.00) at Ag. That isn't given as a value, since it changes much with the k-points.", "At In1, a coarser mesh of k-points changes the gradient by 6%.", "At In2, a coarser mesh of k-points changes the gradient by 16%.", "At In4, a coarser mesh of k-points changes the gradient by 8%.", "By Löwdin's projections, In1's p orbital along the axis of Vzz holds 0.60 electrons, and the two across it 0.77 each on average; In3's p orbital along the axis of Vzz holds 0.59 electrons, and the two across it 0.76 each on average; In4's p orbital along the axis of Vzz holds 0.60 electrons, and the two across it 0.77 each on average. These counts move charge from anions to cations, so they compare only between sites with like neighbours, and to about 0.03 electron. In our tests an imbalance of under 0.2 electron followed the gradient poorly.", "At Mg1 and Mg2, a coarser mesh of k-points may change the gradient by up to a quarter, or by 0.04 × 10²¹ V/m² where it is small.", "At Mg1 the asymmetry comes out as 0.00, and 25Mg's coupling and highest NQR line as 0.027 and 0.008 MHz. Only Vzz is given as a value, and it shows only that the gradient is near zero, since in a metal so small a one may be mostly the k-mesh's noise.", "At Mg2 the asymmetry comes out as 0.00, and 25Mg's coupling and highest NQR line as 0.034 and 0.01 MHz. Only Vzz is given as a value, and it shows only that the gradient is near zero, since in a metal so small a one may be mostly the k-mesh's noise."]}, "run_times": {"this_property": ["r²SCAN single point with electric field gradients (16 atoms, 484 k-points): 24 s on 16 vCPUs (Intel Xeon).", "r²SCAN single point with electric field gradients (16 atoms, 256 k-points): 46 s on 4 vCPUs (Intel Xeon).", "r²SCAN single point (16 atoms, 600 k-points): 14 s on 16 vCPUs (AMD EPYC).", "Together these used 13 vCPU-minutes."]}}